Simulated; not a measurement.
{"property": "core-level binding energies and their shifts (XPS)", "surface": "bare hexagonal La₂O₃(0001)", "species": "XeF2 (xenon difluoride), after a reaction on the surface. It is split into Xe (bonded to the surface's La) and 2 × F (bonded to the surface's La). Within the adsorbate 2 Xe–F bonds opened. Within the slab 1 La–O bond opened and 2 La–O and 1 O–O bonds formed.", "structure_from": "r²SCAN+rVV10 in our DFT code relaxed it, after a search with a learned potential. That search was for the whole adsorbate and met this product on the way, so other products may lie lower, and the barrier to it wasn't calculated. In that functional it lies at -4.43 eV from the clean slab and the free adsorbate.", "series": ["Core levels of the products of the adsorption of fluorinating gases on bare hexagonal La₂O₃(0001), changing the gas", "Core levels of the products of the adsorption of XeF2 on bare oxides, changing the oxide"], "slab": "The slab was cut from the bulk crystal, with 2 layers of five planes, of which the lowest is held. Its back is bare and relaxed. Here its cell has 54 O, 36 La, Xe and 2 F in all, on 1.20 nm², which makes 0.83 of the added species per nm².", "definition": "A binding energy is the energy that takes one electron out of that atom's core shell, with the other electrons relaxed and the nuclei held, as in the main line of an X-ray photoelectron spectrum (XPS). It counts from the clean face's vacuum level, with the substrate's own lines held where they are on the clean face, as spectra are aligned in practice. A measured spectrum counts from the sample's Fermi level, and so lies several eV lower, so it's the distances between the lines here, the substrate's included, that compare with one. A shift is this line less the other, so that a positive one is a higher binding energy. Its initial-state part is the change in the depth of the shell's Kohn–Sham level without a hole, and its final-state part is the rest, which is negative where the hole is better screened. Satellites, multiplets and vibrations are left out.", "method": "Plane-wave PAW DFT in VASP 6.6.1, in r²SCAN, HSE06 and PBEsol, all on that one structure, with a cutoff of 450 eV, real-space projectors, Gaussian smearing of 0.05 eV, the Γ point, and the Coulomb kernel cut off across the vacuum. The PAW files are O, La, Xe_GW and F. Each energy is the difference of two self-consistent total energies, with and without the hole (ΔSCF). The hole is spherical and has no spin, and the rest of the core is frozen. The runs have no spin. The electron leaves the slab. Our own classical correction turns the thin slab, with a hole in every cell, into a thick solid with one hole. It treats the hole as a charge in a layered dielectric (after Komsa and Pasquarello, Phys. Rev. Lett. 110, 095505, 2013), whose permittivity is the slab's own answer to a field in r²SCAN. With a hole the bands' fillings are held, with few or no empty bands, so VASP's warnings of too few bands and of their order are expected. The energy is minimised until a step gains under 3 meV, or for at most 16 steps (twice, if those still gain over 30), in PBEsol from the ground state's orbitals, and then in each other functional from the last one's. That aims at the state which grows out of the ground state, though where the hole pulls an empty level down, electrons can drift into it. Charges are Bader's, from critic2, and count the hole's own. They're only a rough guide to a shift, since a hole makes its atom's basin swell, and the border between two atoms of one element moves easily. So a species' gain of Bader electrons overstates what the hole draws from the slab, most of all where its atom is bonded to the surface. A bond here is a distance within about 0.4 Å of the sum of two covalent radii.", "scale": "The calculation gives only differences, so each functional is made to match one measured line of each element, which no shift depends on: Xe 3d5/2 at 676.7 eV in Xe gas (as given by Schippers et al., 2014); F 1s at 694.31 eV in HF gas (as given by Beach, 1985); O 1s at 539.9 eV in H2O gas (as given by Ozaki et al., 2016).", "known_errors": "Our lab check was on OH, water and small molecules on oxides, half of them on TiO₂. r²SCAN missed 14 measured shifts between two lines of one element in one sample by 0.30 eV on average, or 11% of their mean size (HSE06 by 0.31 eV and PBEsol by 0.29 eV), and by 1.1 at most, and had the right sign in 14 of the 14 of 0.2 eV or more. It missed 4 distances between lines of unlike elements by 0.34 eV on average, or 0.16% (HSE06 by 0.26 eV and PBEsol by 0.53 eV), and by 0.5 at most. That met our own marks. It had no case like this one, with such a species on this sort of substrate, so these values' errors may be larger. On the molecules by which we chose the PAW files, r²SCAN's shifts differed on average from those of all-electron PySCF, whose whole core relaxes, by 0.04 eV for Xe (1%; 2 molecules; 0.05 eV in the final-state part alone), 0.03 eV for F (3%; 8 molecules; 0.01 eV in the final-state part alone) and 0.03 eV for O (2%; 8 molecules; 0.05 eV in the final-state part alone). In tests on a few insulators and semiconductors, a line moved by 0.03 eV on average and 0.16 at most with the holes twice as far apart, at the same coverage (21 holes, in PBEsol); by 0.03 eV on average and 0.10 at most with a thicker slab (9 holes, in PBEsol); by 0.01 eV on average and 0.08 at most with a finer k-mesh (15 holes, in PBEsol); by 0.03 eV on average and 0.13 at most with a cutoff of 600 eV and exact projectors (9 holes, in r²SCAN). Between our thin slabs of one compound, the distance of the substrate's own lines from each other varies by up to about 0.4 eV (0.7 in SrTiO₃). No shift of a surface species from a free molecule was checked against measurements, and such a one also has the error of the face's vacuum level. The lines are for this coverage, and include the field of the species in the other cells. In three PBEsol tests outside metals, a quarter of the coverage moved a line by 0.14 to 0.37 eV, or 14 to 27% of the species' change to the vacuum level. A line also depends on its structure: bonds 0.02 Å shorter moved one molecule's Hf 4f by 0.22 eV.", "not_calculated": "La's line, which charge transfer splits in two.", "substrate": {"about": "Its own lines are of a hole on one atom near the clean slab's middle, which is only 5 Å under its outermost atoms, moved by their initial-state shifts to the mean of that element's atoms there.", "doubt": "The energy of the hole in O was slow to settle, so such a line, and the shifts from it, are less sure.", "binding_energy_eV": {"O 1s": {"r²SCAN": 533.14, "HSE06": 533.09, "PBEsol": 533.43}}, "electronic_permittivity_in_the_slab's_middle_in_r²SCAN": 4.4, "change_of_the_vacuum_level_from_the_clean_face's_in_r²SCAN_eV": -0.15}, "lines": [{"line": "Xe 3d5/2", "atom": "Xe1", "which_is": "Xe, bonded to La of the surface", "atoms_like_it_with_itself": 1, "bond_lengths_ang": {"surface La": [3.76]}, "height_over_the_clean_face's_outermost_heavy_atom_ang": 2.8, "doubt": "Its energy was slow to settle, as La₂O₃'s is without a hole too, and so is a little less sure.", "binding_energy_eV": {"r²SCAN": 676.07, "HSE06": 676.1, "PBEsol": 675.95}, "shifts": [{"from": "free XeF2's Xe bonded to 2 F", "eV": {"r²SCAN": -3.55, "HSE06": -3.73, "PBEsol": -3.53}, "initial-state_part_in_r²SCAN_eV": -2.49, "final-state_part_in_r²SCAN_eV": -1.06}], "in_r²SCAN": {"bader_charge_without_and_with_the_hole_e": [0.01, 0.94], "species'_gain_of_bader_electrons_with_the_hole": 0.08, "correction_for_the_hole's_images_already_included_eV": 3.34}}, {"line": "F 1s", "atom": "F2", "which_is": "F, bonded to 3 La of the surface", "atoms_like_it_with_itself": 1, "bond_lengths_ang": {"surface La": [2.36, 2.52, 2.98]}, "height_over_the_clean_face's_outermost_heavy_atom_ang": 1.0, "doubt": "Its energy was slow to settle, as La₂O₃'s is without a hole too, and so is a little less sure.", "binding_energy_eV": {"r²SCAN": 688.2, "HSE06": 688.14, "PBEsol": 688.24}, "shifts": [{"from": "free XeF2's F bonded to Xe", "eV": {"r²SCAN": -3.14, "HSE06": -3.08, "PBEsol": -3.22}, "initial-state_part_in_r²SCAN_eV": -2.04, "final-state_part_in_r²SCAN_eV": -1.1}], "in_r²SCAN": {"bader_charge_without_and_with_the_hole_e": [-0.81, -0.03], "species'_gain_of_bader_electrons_with_the_hole": 0.2, "correction_for_the_hole's_images_already_included_eV": 2.94}}, {"line": "F 1s", "atom": "F3", "which_is": "F, bonded to 3 La of the surface", "atoms_like_it_with_itself": 1, "bond_lengths_ang": {"surface La": [2.46, 2.49, 2.59]}, "height_over_the_clean_face's_outermost_heavy_atom_ang": 0.5, "doubt": "Its energy was slow to settle, as La₂O₃'s is without a hole too, and so is a little less sure.", "binding_energy_eV": {"r²SCAN": 689.06, "HSE06": 689.03, "PBEsol": 689.06}, "shifts": [{"from": "free XeF2's F bonded to Xe", "eV": {"r²SCAN": -2.28, "HSE06": -2.19, "PBEsol": -2.4}, "initial-state_part_in_r²SCAN_eV": -1.22, "final-state_part_in_r²SCAN_eV": -1.06}], "in_r²SCAN": {"bader_charge_without_and_with_the_hole_e": [-0.82, -0.03], "species'_gain_of_bader_electrons_with_the_hole": 0.19, "correction_for_the_hole's_images_already_included_eV": 2.86}}, {"line": "O 1s", "atom": "O4", "which_is": "surface O bonded to O and 4 La", "atoms_like_it_with_itself": 1, "bond_lengths_ang": {"O": [1.46], "La": [2.5, 2.51, 2.61, 3.0]}, "height_over_the_clean_face's_outermost_heavy_atom_ang": -2.3, "doubt": "Its energy was slow to settle, as La₂O₃'s is without a hole too, and so is a little less sure.", "binding_energy_eV": {"r²SCAN": 536.12, "HSE06": 536.17, "PBEsol": 536.3}, "shifts": [{"from": "the substrate's own line", "eV": {"r²SCAN": 2.98, "HSE06": 3.08, "PBEsol": 2.88}, "initial-state_part_in_r²SCAN_eV": 2.49, "final-state_part_in_r²SCAN_eV": 0.49}], "in_r²SCAN": {"bader_charge_without_and_with_the_hole_e": [-0.75, -0.43], "correction_for_the_hole's_images_already_included_eV": 2.67}}, {"line": "O 1s", "atom": "O5", "which_is": "surface O bonded to 4 La", "atoms_like_it_with_itself": 1, "bond_lengths_ang": {"La": [2.27, 2.31, 2.42, 2.65]}, "height_over_the_clean_face's_outermost_heavy_atom_ang": -0.8, "doubt": "Its energy was slow to settle, as La₂O₃'s is without a hole too, and so is a little less sure.", "binding_energy_eV": {"r²SCAN": 533.28, "HSE06": 533.27, "PBEsol": 533.55}, "shifts": [{"from": "the substrate's own line", "eV": {"r²SCAN": 0.14, "HSE06": 0.18, "PBEsol": 0.13}, "initial-state_part_in_r²SCAN_eV": -0.04, "final-state_part_in_r²SCAN_eV": 0.18}], "in_r²SCAN": {"bader_charge_without_and_with_the_hole_e": [-1.36, -0.84], "correction_for_the_hole's_images_already_included_eV": 2.77}}, {"line": "O 1s", "atom": "O6", "which_is": "surface O bonded to O and 3 La", "atoms_like_it_with_itself": 1, "bond_lengths_ang": {"O": [1.46], "La": [2.41, 2.49, 2.56]}, "height_over_the_clean_face's_outermost_heavy_atom_ang": -1.5, "doubt": "Its energy was slow to settle, as La₂O₃'s is without a hole too, and so is a little less sure.", "binding_energy_eV": {"r²SCAN": 536.11, "HSE06": 536.17, "PBEsol": 536.32}, "shifts": [{"from": "the substrate's own line", "eV": {"r²SCAN": 2.97, "HSE06": 3.08, "PBEsol": 2.89}, "initial-state_part_in_r²SCAN_eV": 2.55, "final-state_part_in_r²SCAN_eV": 0.42}], "in_r²SCAN": {"bader_charge_without_and_with_the_hole_e": [-0.76, -0.45], "correction_for_the_hole's_images_already_included_eV": 2.68}}], "agreement_of_the_functionals": {"shifts_whose_sign_they_agree_on": 6, "shifts_whose_sign_they_disagree_on": 0, "their_mean_span": "0.17 eV, or 7% of the shifts' mean size"}, "clean_face's_top_atoms'_binding_energies_in_r²SCAN_eV": ["O bonded to 3 La, 0.0 Å deep: 533.11", "O bonded to 6 La, 2.1 Å deep: 532.89"], "structure": {"about": "In Å, with z along the outward normal. The atoms with lines are numbered, and the rest of the species and the slab's nearest atoms follow.", "cell_ang": [[11.786, 0.0, 0.0], [-5.893, 10.207, 0.0], [0.0, 0.0, 24.0]], "atoms": ["Xe1 0.00 0.00 0.00", "F2 3.01 0.86 -1.75", "F3 3.47 3.50 -2.31", "O4 0.89 4.71 -5.11", "O5 1.25 -0.10 -3.62", "O6 1.90 4.05 -4.29", "La 1.42 2.07 -3.00", "La -0.75 -1.25 -3.47", "La 3.40 -1.14 -3.24", "La 3.40 5.77 -3.27", "La 5.31 2.09 -3.21", "La 1.23 6.81 -6.42", "La -0.78 3.33 -6.38", "La 3.26 3.35 -6.34", "La -0.71 5.59 -3.24", "La 1.22 -0.02 -6.27", "O -0.72 5.66 -7.04", "O 5.42 -0.14 -2.65", "O 1.20 -2.67 -4.92", "O -0.99 1.20 -4.99", "O 3.58 1.29 -4.74", "O -0.58 3.28 -2.64", "O 1.31 6.71 -2.77", "O 1.26 2.21 -6.95", "O 3.18 5.64 -7.00", "O 5.15 4.60 -4.79", "O -2.58 4.52 -4.80"]}, "run_times": ["the ground state of a slab in VASP, in PBEsol and then r²SCAN and then HSE06, with its answer to a field (93 atoms): 3,795 s on 16 vCPUs (Intel Xeon).", "a core hole of a slab in VASP, in PBEsol and then r²SCAN and then HSE06, 6 runs (93 atoms): 1,436 to 2,309 s each on 16 vCPUs (AMD EPYC, Intel Xeon)."]}